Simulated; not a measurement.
{"formula": "LiCaAlF6", "space_group": "P-31c", "property": "relaxed structure and ground state", "method": {"name": "RPBE", "program": "dft", "in_general": "The crystal is relaxed with density functional theory in a plane-wave PAW code, using RPBE, a GGA functional, with spin. DFT starts from a learned potential's guess (PET-MAD or PET-OMat) where that lies near the starting structure, and from the starting structure too where the guess goes far. A few collinear magnetic orders are tried wherever a moment survives, and the relaxation keeps the starting symmetry unless such an order lowers it. All this is at 0 K, for perfectly ordered crystals, without zero-point energy, spin–orbit coupling, a Hubbard U or long-range dispersion forces."}, "structure": {"cell": {"a": 5.172, "c": 9.905}, "sites": [["Li", "2c", "1/3", "2/3", 0.25], ["Ca", "2b", 0, 0, 0], ["Al", "2d", "2/3", "1/3", 0.25], ["F", "12i", 0.0345, 0.3771, 0.6438]], "relaxed_in": "RPBE", "starting_structure": "a measured one from the Crystallography Open Database", "before_relaxation": {"space_group": "P-31c", "cell": {"a": 5.007, "c": 9.642}, "sites": [["Li", "2c", "1/3", "2/3", 0.25], ["Ca", "2b", 0, 0, 0], ["Al", "2d", "2/3", "1/3", 0.25], ["F", "12i", 0.0311, 0.3769, 0.6434]]}}, "values": {"volume_Å3_per_atom": 12.75, "density_g_per_cm3": 2.72, "formation_energy_eV_per_atom": -3.456, "band_gap_eV": 7.65, "least_direct_gap_eV": 7.67, "magnetic_order": "none"}, "measured": ["Measured at an unlisted temperature: a = 5.007 Å and c = 9.642 Å (Crystallography Reports 38, 446, 1993; COD 9012618). The relaxed volume is 9.6% larger. In the measured cell, the relaxed fractional coordinates put every atom within 0.02 Å of its measured place."], "notes_on_the_results": {"notes": ["Relaxed LiCaAlF₆: space group P-31c, 18 atoms in the primitive cell, 12.75 Å³ per atom, 2.72 g/cm³", "Neighbours: Li has 6 F at 2.08 Å [LiF₆ octahedron, angles 76 to 97°]. Ca has 6 F at 2.35 Å [CaF₆ octahedron]. Al has 6 F at 1.85 Å [AlF₆ octahedron]. F has 1 Al at 1.85 Å, 1 Li at 2.08 Å and 1 Ca at 2.35 Å. The shortest Li–Al distance is 2.99 Å, Li–Ca 3.88 Å and Ca–Al 3.88 Å.", "Formation energy: −3.456 eV per atom, from bcc Li (space group Im-3m), fcc Ca (space group Fm-3m), fcc Al (space group Fm-3m) and F₂ molecules.", "Magnetism: no moments survive from a start with parallel spins.", "Band gap (RPBE): 7.65 eV, indirect, from a point near k = (0.23, 0.23, 0.01) to Γ. The least direct gap is 7.67 eV, at Γ. Here k is in the reciprocal axes of the conventional cell."]}, "run_times": {"this_calculation": ["RPBE single point, 2 runs (18 atoms): 6 s (48 k-points, spin-polarised) and 12 s (196 k-points) on 4 vCPUs.", "RPBE relaxation (18 atoms, 48 k-points, 7 steps): 7 s on 4 vCPUs (AMD EPYC).", "RPBE single point with band energies, 2 runs (18 atoms, 48 k-points): 12 s (bands at 27 k-points) and 17 s (bands at 52 k-points) on 4 vCPUs (Intel Xeon).", "Together these used 3.6 vCPU-minutes."]}}